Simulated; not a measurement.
{"formula": "NbP2S6", "space_group": "P1", "property": "electric field gradients and quadrupole couplings", "method": {"name": "r²SCAN+rVV10", "program": "dft", "known_error": "In our tests on 74 crystals, none a known magnet or with a U, 83 quadrupole couplings lay typically 10% from the measured ones, but small ones can be far off, and in four salts with nearly degenerate d orbitals Fe's Mössbauer splittings were mostly 1.6 to 3 times too large."}, "notes": ["The gradients are for atoms at rest. Vzz is the tensor's principal value of largest size. A coupling is the size of eQVzz/h, for the isotope's tabulated quadrupole moment Q (Stone, IAEA, INDC(NDS)-0833, 2021). A site's number counts its element's sites in the structure's order.", "The gradients are those of the magnetic state, whose order, uneven filling of the orbitals or slight distortion can give a site a gradient or an asymmetry that the structure's symmetry forbids. Where it makes a site's atoms differ, the largest is given. An NQR line leaves out the hyperfine field of that order, which would split it.", "The remaining notes are on the crystal's structure and ground state.", "Without a U, the gap in r²SCAN+rVV10 of a compound with moments on an open d shell can be several times too narrow.", "r²SCAN+rVV10 can choose the wrong magnetic order, or give one to a crystal that really has none."], "caution": "Some of these results are doubtful; see the notes after them.", "values": {"sites": {"Nb": {"Vzz_1e21_V_per_m2": 8.57, "asymmetry": 0.27, "Vzz_axis": "towards a neighbouring S", "isotope": "93Nb", "quadrupole_coupling_size_MHz": 66.3, "highest_NQR_line_MHz": 11.0}, "P1": {"Vzz_1e21_V_per_m2": 1.23, "asymmetry": 0.92}, "P2": {"Vzz_1e21_V_per_m2": 1.23, "asymmetry": 0.94}, "S1": {"Vzz_1e21_V_per_m2": 17.0, "asymmetry": 0.14, "isotope": "33S", "quadrupole_coupling_size_MHz": 28.5, "highest_NQR_line_MHz": 14.3}, "S2": {"Vzz_1e21_V_per_m2": 16.3, "asymmetry": 0.33, "isotope": "33S", "quadrupole_coupling_size_MHz": 27.4, "highest_NQR_line_MHz": 14.0}, "S3": {"Vzz_1e21_V_per_m2": 17.7, "asymmetry": 0.37, "isotope": "33S", "quadrupole_coupling_size_MHz": 29.6, "highest_NQR_line_MHz": 15.1}, "S4": {"Vzz_1e21_V_per_m2": 17.0, "asymmetry": 0.13, "isotope": "33S", "quadrupole_coupling_size_MHz": 28.5, "highest_NQR_line_MHz": 14.3}, "S5": {"Vzz_1e21_V_per_m2": 16.4, "asymmetry": 0.34, "isotope": "33S", "quadrupole_coupling_size_MHz": 27.5, "highest_NQR_line_MHz": 14.0}, "S6": {"Vzz_1e21_V_per_m2": 17.6, "asymmetry": 0.38, "isotope": "33S", "quadrupole_coupling_size_MHz": 29.5, "highest_NQR_line_MHz": 15.1}}}, "structure": {"cell": {"a": 5.988, "b": 6.06, "c": 7.207, "alpha": 65.69, "beta": 65.79, "gamma": 60.43}, "sites": [["Nb", "1a", 0, 0, 0], ["P", "1a", 0.6274, 0.5848, 0.1709], ["P", "1a", 0.7315, 0.6981, 0.8272], ["S", "1a", 0.0767, 0.3885, 0.7439], ["S", "1a", 0.2592, 0.868, 0.252], ["S", "1a", 0.4226, 0.7434, 0.7506], ["S", "1a", 0.6164, 0.2216, 0.2549], ["S", "1a", 0.7933, 0.033, 0.7456], ["S", "1a", 0.9172, 0.5774, 0.2479]], "relaxed_in": "r²SCAN+rVV10", "starting_structure": "a calculated one from the Alexandria database"}, "ground_state": {"method": "r²SCAN+rVV10", "program": "dft", "energy_above_hull_meV_per_atom": 39, "magnetic_order": "ferromagnetic", "kind_of_order_is_decided_in_this_method": false}, "notes_on_the_results": {"notes": ["By Löwdin's projections, Nb's d orbitals hold 3.79 electrons, and dxy + dx²−y² − (dxz + dyz)/2 − dz² is +0.40, with z along the axis of Vzz. These counts move charge from anions to cations, so they compare only between sites with like neighbours, and to about 0.03 electron. A positive imbalance makes Vzz more positive, but uneven p orbitals, which aren't counted, often outweigh it.", "Where the asymmetry is near 1, Vzz's sign and axis say little.", "The remaining notes are on the crystal's structure and ground state.", "The crystal's relaxation began in space group R3 with 9 atoms in the primitive cell, and didn't keep that symmetry.", "The magnetic order is undecided, since the lowest states are too close to rank with confidence."]}, "run_times": {"this_property": ["r²SCAN+rVV10 single point with electric field gradients (9 atoms, 210 k-points, spin-polarised): 32 s on 16 vCPUs (AMD EPYC).", "r²SCAN+rVV10 single point (9 atoms, 210 k-points, spin-polarised): 48 s on 16 vCPUs (AMD EPYC).", "Together these used 21 vCPU-minutes."]}}